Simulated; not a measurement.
{"formula": "Sr2MnN3", "space_group": "Cmce", "property": "phonon spectrum", "method": {"name": "harmonic phonons by finite displacements in r²SCAN", "program": "The DFT code for the forces and phonopy 4.13 for the interpolation, with our own scripts for the force constants and sums", "known_error": "In our tests of r²SCAN on magnetic insulators, mostly with a U, the highest optical frequency at Γ, without any longitudinal shift, was typically 1% from the measured one and at worst 35% (17 crystals), and the entropy, which lacks the spins' part, up to 22% too low (4)."}, "notes": ["The force constants are from frozen waves at 6 distinct wavevectors, on a superlattice that is at least 11 Å across.", "The LO–TO splitting is from Born charges and ε∞ found by perturbation theory with PBEsol+U, on the crystal as relaxed in PBEsol+U, with a U of 3.9 eV on Mn, so the longitudinal modes and the highest frequency are less sure than the rest.", "The optical frequencies at Γ are without the shift of the longitudinal modes.", "The sums over the modes are given whether or not the crystal survives to each temperature, and leave out anharmonicity, thermal expansion and the spins' part.", "An instability between the calculated wavevectors could be missed, as could a weak one to a uniform strain.", "The Debye temperature is that of a Debye spectrum with the same mean frequency, and can lie far from the usual one, which rests on the sound waves.", "The dispersion's lines are in the reciprocal axes of the conventional cell, and run from Γ up to the wave that doubles the primitive cell. A point with * is interpolated, which is least sure for the lowest branches, and can make a real mode imaginary. At ζ = 0 the longitudinal modes have their shift for that direction.", "Wavevectors q are in the reciprocal axes of the conventional cell. After ≡ comes the shortest equivalent one.", "The remaining notes are on the crystal's structure and ground state.", "r²SCAN can choose the wrong magnetic order, or give one to a crystal that really has none."], "caution": "The crystal's structure or ground state is in some doubt; see the notes after the results.", "structure": {"cell": {"a": 5.578, "b": 10.903, "c": 12.208}, "sites": [["Sr", "8f", 0, 0.0569, 0.1448], ["Sr", "8f", 0, 0.1402, 0.5777], ["Mn", "8f", 0, 0.2457, 0.3355], ["N", "8e", 0.25, 0.281, 0.25], ["N", "8f", 0, 0.089, 0.366], ["N", "8f", 0, 0.1606, 0.9507]], "relaxed_in": "r²SCAN", "starting_structure": "a guess, made by putting other elements into another crystal's structure, and relaxing or resizing it with learned potentials"}, "values": {"has_imaginary_modes": false, "highest_frequency_cm-1": 900, "optical_frequencies_at_gamma_cm-1": [67, 70, 75, 86, 93, 99, 100, 101, 115, 125, 127, 133, 135, 137, 141, 148, 149, 155, 157, 158, 158, 161, 164, 170, 173, 179, 190, 202, 219, 219, 221, 230, 247, 249, 266, 277, 281, 284, 285, 327, 336, 336, 339, 359, 366, 367, 379, 396, 396, 401, 414, 423, 432, 445, 450, 466, 473, 650, 651, 663, 693, 701, 768, 779, 779, 786, 790, 887, 894], "highest_longitudinal_frequency_at_gamma_cm-1": 900, "frequencies_at_zone_boundary_cm-1": {"q = (0, 0, 1/2)": [41, 41, 41, 41, 85, 85, 86, 86, 100, 100, 108, 108, 113, 113, 134, 134, 139, 139, 144, 144, 157, 157, 157, 157, 166, 166, 172, 172, 186, 186, 208, 208, 233, 233, 244, 244, 268, 268, 277, 277, 281, 281, 332, 332, 338, 338, 365, 365, 372, 372, 398, 398, 410, 410, 432, 432, 448, 448, 470, 470, 654, 654, 688, 688, 773, 773, 779, 779, 787, 787, 895, 895], "q = (1, 0, 0) ≡ (0, 1, 0)": [63, 71, 73, 83, 94, 95, 101, 102, 103, 104, 114, 118, 122, 131, 132, 133, 141, 141, 150, 150, 156, 161, 161, 167, 168, 169, 172, 175, 178, 183, 201, 210, 220, 226, 241, 241, 243, 262, 264, 267, 274, 292, 324, 327, 330, 343, 351, 351, 361, 374, 377, 386, 415, 423, 426, 443, 448, 455, 457, 473, 673, 690, 697, 707, 735, 770, 780, 780, 789, 794, 887, 891], "q = (1, 0, 1/2) ≡ (0, 1, 1/2)": [69, 69, 82, 82, 94, 94, 104, 104, 105, 105, 113, 113, 123, 123, 136, 136, 143, 143, 145, 145, 164, 164, 165, 165, 167, 167, 168, 168, 176, 176, 208, 208, 220, 220, 242, 242, 264, 264, 269, 269, 271, 271, 328, 328, 334, 334, 351, 351, 374, 374, 375, 375, 421, 421, 436, 436, 452, 452, 465, 465, 678, 678, 704, 704, 755, 755, 780, 780, 791, 791, 889, 889], "q = (1/2, 1/2, 1/2)": [84, 84, 89, 89, 96, 96, 98, 98, 111, 111, 112, 112, 122, 122, 134, 134, 140, 140, 140, 140, 154, 154, 161, 161, 178, 178, 181, 181, 197, 197, 199, 199, 256, 256, 260, 260, 292, 292, 293, 293, 302, 302, 305, 305, 320, 320, 320, 320, 396, 396, 396, 396, 406, 406, 412, 412, 462, 462, 469, 469, 665, 665, 679, 679, 724, 724, 728, 728, 869, 869, 869, 869], "q = (1/2, 1/2, 0)": [86, 86, 89, 89, 96, 96, 100, 100, 104, 104, 116, 116, 123, 123, 129, 129, 141, 141, 145, 145, 152, 152, 161, 161, 175, 175, 183, 183, 194, 194, 204, 204, 251, 251, 264, 264, 289, 289, 294, 294, 296, 296, 313, 313, 317, 317, 323, 323, 380, 380, 398, 398, 411, 411, 423, 423, 453, 453, 473, 473, 663, 663, 680, 680, 722, 722, 729, 729, 868, 868, 870, 870]}, "dispersion_cm-1": {"(ζ, 0, 0)": {"ζ = 0": [0, 0, 0, 67, 70, 75, 86, 93, 99, 100, 101, 119, 125, 127, 133, 135, 137, 141, 148, 149, 155, 157, 158, 161, 164, 170, 173, 179, 189, 190, 202, 219, 219, 221, 230, 247, 249, 266, 277, 281, 285, 291, 327, 336, 336, 339, 366, 367, 379, 386, 396, 396, 401, 414, 423, 432, 445, 450, 466, 473, 650, 651, 663, 693, 701, 768, 779, 786, 790, 862, 887, 894], "ζ = 1/2*": [73, 79, 86, 92, 93, 94, 105, 106, 108, 108, 116, 117, 124, 129, 130, 135, 138, 139, 141, 148, 151, 152, 158, 162, 173, 176, 180, 187, 196, 196, 204, 205, 246, 254, 260, 265, 289, 291, 292, 292, 295, 297, 310, 311, 315, 320, 324, 329, 379, 383, 390, 397, 412, 418, 420, 427, 445, 460, 463, 481, 663, 675, 684, 693, 699, 699, 738, 740, 864, 867, 872, 874], "ζ = 1": [63, 71, 73, 83, 94, 95, 101, 102, 103, 104, 114, 118, 122, 131, 132, 133, 141, 141, 150, 150, 156, 161, 161, 167, 168, 169, 172, 175, 178, 183, 201, 210, 220, 226, 241, 241, 243, 262, 264, 267, 274, 292, 324, 327, 330, 343, 351, 351, 361, 374, 377, 386, 415, 423, 426, 443, 448, 455, 457, 473, 673, 690, 697, 707, 735, 770, 780, 780, 789, 794, 887, 891]}, "(0, ζ, 0)": {"ζ = 0": [0, 0, 0, 67, 70, 75, 86, 93, 99, 100, 101, 115, 127, 132, 135, 137, 141, 144, 148, 149, 155, 158, 158, 159, 161, 164, 170, 173, 190, 202, 205, 219, 219, 221, 230, 247, 249, 266, 281, 284, 285, 289, 327, 336, 336, 346, 359, 366, 367, 379, 396, 396, 403, 414, 423, 432, 445, 450, 466, 482, 650, 651, 663, 693, 768, 779, 779, 780, 790, 793, 887, 894], "ζ = 1/2*": [36, 43, 77, 80, 84, 94, 94, 96, 99, 100, 109, 114, 125, 127, 133, 134, 136, 140, 144, 149, 152, 154, 160, 162, 163, 169, 172, 174, 189, 194, 201, 213, 220, 223, 238, 244, 248, 265, 272, 279, 279, 289, 325, 332, 334, 343, 359, 360, 360, 382, 384, 390, 410, 420, 422, 438, 446, 453, 464, 475, 655, 674, 678, 700, 755, 778, 779, 781, 785, 795, 887, 892], "ζ = 1": [63, 71, 73, 83, 94, 95, 101, 102, 103, 104, 114, 118, 122, 131, 132, 133, 141, 141, 150, 150, 156, 161, 161, 167, 168, 169, 172, 175, 178, 183, 201, 210, 220, 226, 241, 241, 243, 262, 264, 267, 274, 292, 324, 327, 330, 343, 351, 351, 361, 374, 377, 386, 415, 423, 426, 443, 448, 455, 457, 473, 673, 690, 697, 707, 735, 770, 780, 780, 789, 794, 887, 891]}, "(0, 0, ζ)": {"ζ = 0": [0, 0, 0, 67, 72, 75, 86, 93, 99, 100, 101, 115, 125, 133, 133, 135, 137, 141, 148, 149, 155, 157, 159, 159, 161, 164, 170, 173, 179, 190, 202, 219, 221, 230, 247, 249, 254, 266, 277, 281, 284, 285, 327, 336, 336, 339, 359, 366, 367, 379, 396, 401, 407, 414, 432, 434, 445, 450, 466, 473, 650, 663, 670, 701, 767, 768, 779, 779, 786, 790, 894, 900], "ζ = 1/4*": [20, 22, 44, 58, 61, 81, 86, 97, 99, 103, 104, 113, 119, 124, 133, 134, 138, 140, 144, 149, 150, 153, 159, 161, 166, 166, 172, 175, 179, 190, 203, 215, 224, 232, 246, 251, 255, 269, 279, 279, 281, 283, 329, 334, 337, 339, 361, 367, 368, 377, 396, 404, 404, 414, 432, 433, 446, 449, 467, 472, 651, 658, 678, 697, 770, 770, 779, 779, 787, 789, 894, 898], "ζ = 1/2": [41, 41, 41, 41, 85, 85, 86, 86, 100, 100, 108, 108, 113, 113, 134, 134, 139, 139, 144, 144, 157, 157, 157, 157, 166, 166, 172, 172, 186, 186, 208, 208, 233, 233, 244, 244, 268, 268, 277, 277, 281, 281, 332, 332, 338, 338, 365, 365, 372, 372, 398, 398, 410, 410, 432, 432, 448, 448, 470, 470, 654, 654, 688, 688, 773, 773, 779, 779, 787, 787, 895, 895]}}, "density_of_states": {"bin_width_cm-1": 50, "percent_of_modes": [1, 9, 18, 14, 6, 9, 7, 7, 6, 5, 0, 0, 0, 5, 4, 2, 1, 4]}, "mean_frequency_cm-1": 321, "mean_frequency_by_element_cm-1": {"Sr": 134, "Mn": 349, "N": 437}, "debye_temperature_of_the_mean_frequency_K": 617, "widest_gap_cm-1": 165, "branch_groups": [{"branches": 60, "range_cm-1": [0, 482], "kinetic_energy_percent": {"N": 43, "Sr": 40, "Mn": 17}}, {"branches": 12, "range_cm-1": [647, 900], "kinetic_energy_percent": {"N": 85, "Mn": 15}}], "zero_point_energy_meV_per_atom": 59.8, "vibrational_free_energy_meV_per_atom": {"50 K": 60, "100 K": 57, "200 K": 46, "298 K": 26, "600 K": -73, "1000 K": -259}, "vibrational_entropy_J_per_K_mol_atoms": {"50 K": 1.7, "100 K": 6.5, "200 K": 15.8, "298 K": 23.2, "600 K": 38.4, "1000 K": 50.6}, "isochoric_heat_capacity_J_per_K_mol_atoms": {"50 K": 4.1, "100 K": 10.1, "200 K": 16.7, "298 K": 19.9, "600 K": 23.3, "1000 K": 24.3}, "isochoric_specific_heat_at_298_K_J_per_g_K": 0.438, "mean_on_site_force_constant_N_per_m": {"Sr": 106, "Mn": 516, "N": 201}, "rms_displacement_along_one_axis_at_298_K_Å": {"Sr": 0.083, "Mn": 0.063, "N": 0.093}, "rms_displacement_along_one_axis_at_0_K_Å": {"Sr": 0.04, "Mn": 0.036, "N": 0.061}, "rms_displacement_by_axis_at_298_K_Å": {"Sr": {"a": 0.091, "b": 0.081, "c": 0.077}, "Mn": {"a": 0.062, "b": 0.067, "c": 0.06}, "N": {"a": 0.096, "b": 0.097, "c": 0.084}}}, "ground_state": {"method": "r²SCAN", "program": "dft", "energy_above_hull_meV_per_atom": 8, "magnetic_order": "antiferromagnetic"}, "notes_on_the_results": {"notes": ["The zone's boundary is listed only where a wave doubles the cell. The softest mode there has 67% of its kinetic energy on Sr, 19% on Mn and 15% on N, and moves the atoms mostly along b.", "The forces are those of its calculated antiferromagnetic order at 0 K.", "The remaining notes are on the crystal's structure and ground state.", "The crystal's relaxation began in space group C2/c with 24 atoms in the primitive cell, and ended within 0.03 Å of the higher symmetry of space group Cmce.", "The crystal lies 8 meV per atom above another structure of this formula, one built by analogy with a form of Sr₂CrN₃, in space group P-1.", "Without a U, the gap in r²SCAN of a compound with moments on an open d shell can be several times too narrow."]}, "run_times": {"this_property": ["r²SCAN single point, 97 runs (spin-polarised): from 61 s (24 atoms, 192 k-points) to 9.1 min (48 atoms, 96 k-points) on 16 vCPUs, summing to 6.2 h.", "PBEsol+U single point, 4 runs (24 atoms, spin-polarised): from 20 s (16 k-points, light settings) to 43 s (32 k-points) on 4 vCPUs (Intel Xeon), summing to 1.9 min.", "PBEsol+U single point, 2 runs (24 atoms, spin-polarised): 32 s (147 k-points) and 41 s (128 k-points) on 16 vCPUs (Intel Xeon).", "PBEsol+U search for the lowest filling of the orbitals, 2 runs (24 atoms, 12 k-points, spin-polarised, light settings): 34 to 37 s each on 4 vCPUs (Intel Xeon).", "PBEsol+U relaxation (24 atoms, 81 k-points, spin-polarised, 6 steps): 37 s on 16 vCPUs (Intel Xeon).", "PBEsol+U single point with band energies, 2 runs (24 atoms, 147 k-points, spin-polarised): 31 s (bands at 4 k-points) and 70 s (bands at 79 k-points) on 16 vCPUs (Intel Xeon).", "PBEsol+U DFPT permittivity and Born charges with their ground state (24 atoms, 147 k-points, further k-points of its own for the field's response, spin-polarised): 4.9 min on 16 vCPUs (Intel Xeon).", "phonopy, phonon spectrum and thermal properties from given force constants (24 atoms): 5 s on 4 vCPUs (AMD EPYC).", "phonopy, phonon density of states from given force constants (24 atoms): 3 s on 4 vCPUs (AMD EPYC).", "phonopy, phonon dispersion from given force constants (24 atoms): 1 s on 4 vCPUs (AMD EPYC).", "Together these used 102 vCPU-hours."]}}